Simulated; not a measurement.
{"material": "amorphous SiO₂/largely crystalline HfO₂ with an oxide layer of 75% Th and 25% Sr", "family": "dipole layers between amorphous silica and largely crystalline hafnia", "design": {"dopant": "Sr", "codopant": "Th", "share": 75}, "added_cations_1e14_per_cm2": {"Sr": 1.81, "Th": 5.44}, "method": "Learned potentials made this structure. NEP89 quenched the two films, and PET-MAD relaxed them, and then, with every mass set to 25 u, melted the middle of the stack at 5000 K, held it at 3200 K for 4.5 ps, cooled it to 1400 K in 9 ps and then to 100 K, and relaxed it. r²SCAN at 500 eV (PAW, Γ point, dipole correction) then relaxed it for up to 12 steps, towards 0.12 eV/Å. Atoms tagged 0 stayed where the potentials put them, and those tagged 2 moved as one body. The undoped stacks' and crystalline oxides' values were calculated beforehand in the DFT code, with the same PAW files. A threshold shift is the vacuum step of a blank, which is the same stack with a layer of HfO₂, less this stack's.", "check_against_measurements": "This method missed its check: for six elements, differences between mean shifts were 0.32 V off, where 0.25 was allowed and predicting no change gives 0.44. That supports a large change's direction, and not its size. The other quantities are unchecked. Measured with Sr alone, in other stacks: the most negative of five caps of unknown dose (Kirsch et al., Applied Physics Letters, 2008), whose shifts were 0.25 to 0.6 V in size (Sivasubramani et al., VLSI Symposium 2007). No measured shift was compared for Th.", "limits": "There is no silicon channel, gate metal or fixed charge, and the layer was put at the interface by hand. The potentials have no explicit long-range electrostatics. PET-MAD's energies favour large dipoles more than r²SCAN's do, so it probably exaggerates differences between layers. The slab's free faces can set its gap. The melt's height is fixed by an assumed volume for each oxide, which the added thickness mostly repeats.", "note": "This is one small glass. Its step scatters from glass to glass by 0.6 to 1.2 V, depending on the layer, so only the mean of many is a prediction. A state's shares are as the DFT code divides it among the atoms, and another division would give other shares.", "zero_of_the_shifts": "The blank only adds HfO₂ to HfO₂, which should shift nothing, yet its vacuum step lies 0.26 ± 0.05 V from that of the stack with no layer, for an unknown cause. So the zero of these shifts is unsure by about that much, and those from the blank were mostly more negative than the measured ones.", "threshold_shift_of_all_cells_V": {"mean": -0.555, "standard_error": 0.072, "cells": 128, "mean_from_the_stack_with_no_layer": -0.291}, "r2SCAN": {"vacuum_step_hafnia_less_silica_eV": 1.814, "slab_gap_eV": 3.356, "highest_filled_state_shares": {"Si": 0.0, "O": 0.94, "Hf": 0.06, "Th": 0.0, "Sr": 0.0}, "lowest_empty_state_shares": {"Si": 0.29, "O": 0.64, "Hf": 0.0, "Th": 0.01, "Sr": 0.06}, "threshold_shift_V": -2.21, "largest_force_left_eV_per_angstrom": 0.099, "dopants": {"Sr": {"effective_coordination_number": 5.46, "oxygen_bond_angstrom": 2.493, "share_of_its_oxygens_on_Si": 0.82, "share_of_its_oxygens_on_Hf": 0.45}, "Th": {"effective_coordination_number": 5.58, "oxygen_bond_angstrom": 2.342, "share_of_its_oxygens_on_Si": 0.28, "share_of_its_oxygens_on_Hf": 0.72}}, "Si_O_Si_bridges": 40, "oxygens_on_one_Si": 16, "O_O_bonds": 0}, "structure_from_the_learned_potentials": {"cell_angstrom": [10.5, 10.5, 31.0], "elements": "Si O O Si Si Si Si O O Si Si O Si O O O O O O Si O O Si O O O O Si O Si O Si O O O O O O Si O O O Si O Si O Si Si O Si O Si Si O O Si O O O O O O O Si O Si O O O O O O O O O O Hf O O O O O O Hf Hf O Hf Hf Hf Hf O Hf O O Hf Hf Hf O O O O O O Hf Hf O O O O O O O Hf O O Hf O O O O O Hf O Hf O O O O O O O Hf O Hf O Hf Hf O O O Hf O Hf Hf O Th Th Th O O Sr O O Sr Th Th O O O O O Th O O O O", "tags": "1110011111001010100011011001101010001010101110000111001010011011011101011112112112111111121112112111212211211121221112212111221212211211211122111111111111111111111111", "positions_angstrom": [[0.252, 1.597, 12.956], [9.265, 8.935, 15.097], [2.922, 8.521, 11.903], [3.596, 3.694, 6.867], [5.059, 10.08, 8.687], [8.686, 2.784, 14.313], [2.845, 2.086, 12.075], [0.078, 0.052, 12.543], [3.735, 7.014, 16.469], [0.25, 8.296, 15.389], [6.963, 6.134, 8.454], [6.933, 4.547, 8.745], [9.591, 9.887, 11.424], [4.485, 0.013, 5.476], [2.924, 4.74, 18.378], [4.47, 0.942, 7.991], [9.197, 3.801, 10.173], [0.477, 1.61, 8.134], [4.698, 9.013, 7.539], [1.615, 8.083, 7.326], [1.26, 2.218, 11.85], [10.203, 6.04, 9.586], [4.222, 6.594, 6.82], [0.058, 5.568, 12.057], [6.01, 1.484, 13.122], [10.227, 4.294, 7.476], [6.672, 10.283, 8.853], [4.394, 5.304, 11.965], [1.499, 9.318, 15.63], [5.058, 1.201, 6.473], [9.421, 2.52, 12.875], [3.952, 9.093, 6.075], [10.013, 10.458, 9.949], [4.401, 7.62, 5.539], [2.312, 8.982, 6.116], [0.42, 6.954, 7.253], [3.354, 5.16, 10.687], [8.428, 6.353, 7.752], [3.048, 3.812, 9.729], [5.656, 6.439, 7.562], [9.915, 8.287, 11.46], [4.059, 3.789, 8.414], [3.98, 9.691, 11.695], [3.321, 0.58, 12.232], [7.687, 3.393, 9.695], [4.502, 2.638, 6.023], [7.608, 0.792, 7.954], [0.862, 3.185, 7.951], [8.03, 2.126, 8.826], [6.981, 6.901, 11.339], [8.758, 4.266, 18.415], [9.576, 5.186, 10.85], [9.959, 5.845, 7.992], [2.048, 3.235, 6.851], [7.491, 7.729, 12.627], [10.395, 0.1, 8.388], [6.936, 7.165, 9.739], [1.39, 3.783, 9.378], [3.802, 5.15, 6.218], [4.401, 9.774, 10.112], [0.766, 1.75, 14.461], [8.996, 0.065, 7.525], [3.143, 3.025, 13.351], [6.416, 2.882, 12.537], [0.916, 9.347, 8.127], [3.442, 4.212, 14.418], [6.925, 2.899, 11.002], [5.444, 6.49, 11.692], [6.688, 1.162, 6.638], [5.287, 4.051, 12.362], [2.917, 7.122, 7.734], [8.133, 5.712, 11.458], [10.44, 9.576, 17.774], [7.082, 5.377, 16.544], [1.906, 7.539, 18.792], [6.708, 0.33, 25.524], [9.513, 7.03, 13.106], [0.91, 8.53, 21.054], [8.638, 6.107, 23.883], [1.495, 3.307, 20.647], [9.521, 3.648, 15.405], [9.902, 4.066, 23.142], [6.252, 3.916, 20.8], [2.653, 1.567, 20.18], [1.007, 2.983, 16.036], [3.848, 2.147, 18.673], [2.714, 8.844, 20.231], [4.574, 4.291, 19.423], [0.081, 2.391, 22.136], [5.236, 5.907, 24.393], [10.432, 5.723, 20.429], [5.681, 2.329, 22.342], [3.946, 10.063, 17.012], [3.548, 9.498, 24.351], [5.142, 6.957, 20.928], [10.282, 6.036, 22.554], [7.574, 7.685, 23.177], [3.555, 0.108, 21.327], [2.198, 4.588, 15.359], [9.084, 7.555, 21.727], [6.62, 4.908, 25.367], [0.518, 4.636, 17.401], [0.34, 7.608, 23.647], [5.468, 9.949, 24.333], [2.167, 6.184, 17.325], [6.533, 8.432, 21.523], [7.382, 2.773, 23.434], [6.104, 6.229, 22.605], [3.977, 2.743, 21.214], [3.5, 7.864, 21.924], [1.96, 2.57, 23.268], [8.695, 7.005, 17.946], [2.712, 0.642, 23.096], [6.034, 7.977, 24.503], [6.452, 10.332, 16.151], [7.102, 10.084, 20.562], [3.801, 5.405, 20.985], [6.353, 0.362, 22.716], [4.594, 4.194, 23.37], [0.386, 1.664, 17.395], [3.482, 6.638, 24.895], [2.924, 4.185, 22.378], [8.266, 1.361, 14.93], [1.91, 0.135, 17.099], [8.517, 9.364, 23.795], [9.861, 0.898, 23.238], [9.38, 2.823, 20.485], [8.873, 2.494, 25.473], [5.471, 6.156, 19.123], [1.809, 5.733, 22.861], [4.428, 1.384, 23.92], [0.058, 4.118, 19.368], [2.742, 1.845, 16.248], [8.15, 1.022, 24.354], [2.193, 10.427, 19.06], [10.18, 9.407, 22.519], [8.274, 4.149, 24.568], [9.033, 9.994, 20.792], [1.145, 0.837, 21.414], [7.449, 1.579, 18.033], [2.432, 7.765, 23.651], [1.427, 9.697, 23.399], [7.452, 3.052, 19.446], [9.092, 5.53, 16.738], [4.625, 8.576, 19.581], [6.989, 9.964, 13.817], [6.362, 5.779, 14.707], [8.668, 0.173, 16.995], [0.349, 6.994, 16.395], [5.928, 7.894, 15.125], [1.539, 7.272, 10.704], [5.149, 9.353, 12.739], [7.385, 3.63, 13.689], [3.351, 8.225, 14.339], [5.077, 1.807, 16.888], [9.899, 8.043, 19.398], [5.919, 3.526, 18.111], [4.798, 3.934, 15.232], [8.113, 10.25, 11.886], [3.502, 2.606, 10.676], [6.541, 1.489, 20.554], [5.475, 8.327, 17.452], [7.325, 9.352, 18.684], [3.65, 5.609, 13.4], [0.693, 7.61, 13.937], [8.682, 6.124, 14.652]]}, "structure_after_r2SCAN": {"cell_angstrom": [10.5, 10.5, 31.0], "elements": "Si O O Si Si Si Si O O Si Si O Si O O O O O O Si O O Si O O O O Si O Si O Si O O O O O O Si O O O Si O Si O Si Si O Si O Si Si O O Si O O O O O O O Si O Si O O O O O O O O O O Hf O O O O O O Hf Hf O Hf Hf Hf Hf O Hf O O Hf Hf Hf O O O O O O Hf Hf O O O O O O O Hf O O Hf O O O O O Hf O Hf O O O O O O O Hf O Hf O Hf Hf O O O Hf O Hf Hf O Th Th Th O O Sr O O Sr Th Th O O O O O Th O O O O", "tags": "1110011111001010100011011001101010001010101110000111001010011011011101011112112112111111121112112111212211211121221112212111221212211211211122111111111111111111111111", "positions_angstrom": [[0.183, 1.664, 12.898], [9.229, 8.764, 14.734], [2.854, 8.549, 11.848], [3.596, 3.694, 6.867], [5.059, 10.08, 8.687], [8.608, 2.797, 14.245], [2.773, 2.097, 12.036], [-0.007, 0.113, 12.513], [3.581, 7.108, 16.45], [0.23, 8.293, 15.241], [6.963, 6.134, 8.454], [6.933, 4.547, 8.745], [9.514, 9.916, 11.407], [4.485, 0.013, 5.476], [2.759, 4.862, 18.333], [4.47, 0.942, 7.991], [9.154, 3.796, 10.197], [0.477, 1.61, 8.134], [4.698, 9.013, 7.539], [1.615, 8.083, 7.326], [1.198, 2.251, 11.773], [10.166, 6.02, 9.6], [4.222, 6.594, 6.82], [-0.098, 5.573, 12.11], [5.857, 1.504, 13.085], [10.227, 4.294, 7.476], [6.672, 10.283, 8.853], [4.331, 5.336, 11.922], [1.381, 9.395, 15.506], [5.058, 1.201, 6.473], [9.356, 2.597, 12.805], [3.952, 9.093, 6.075], [9.99, 10.463, 9.935], [4.401, 7.62, 5.539], [2.312, 8.982, 6.116], [0.42, 6.954, 7.253], [3.3, 5.164, 10.651], [8.428, 6.353, 7.752], [3.035, 3.806, 9.719], [5.656, 6.439, 7.562], [9.814, 8.311, 11.462], [4.059, 3.789, 8.414], [3.904, 9.716, 11.659], [3.216, 0.585, 12.206], [7.659, 3.382, 9.706], [4.502, 2.638, 6.023], [7.608, 0.792, 7.954], [0.862, 3.185, 7.951], [8.03, 2.126, 8.826], [6.9, 6.934, 11.296], [8.574, 4.376, 18.345], [9.475, 5.197, 10.876], [9.959, 5.845, 7.992], [2.048, 3.235, 6.851], [7.374, 7.746, 12.597], [10.395, 0.1, 8.388], [6.89, 7.209, 9.696], [1.39, 3.783, 9.378], [3.802, 5.15, 6.218], [4.369, 9.807, 10.091], [0.709, 1.853, 14.39], [8.996, 0.065, 7.525], [3.078, 3.059, 13.288], [6.317, 2.886, 12.504], [0.916, 9.347, 8.127], [3.311, 4.255, 14.361], [6.847, 2.866, 10.972], [5.354, 6.533, 11.621], [6.688, 1.162, 6.638], [5.243, 4.101, 12.307], [2.917, 7.122, 7.734], [7.989, 5.7, 11.382], [10.277, 9.613, 17.625], [6.897, 5.534, 16.501], [1.709, 7.668, 18.739], [6.512, 0.474, 25.47], [9.398, 7.139, 13.171], [0.721, 8.685, 20.989], [8.442, 6.25, 23.83], [1.299, 3.45, 20.583], [9.373, 3.654, 15.382], [9.706, 4.21, 23.089], [6.066, 4.064, 20.732], [2.456, 1.701, 20.126], [0.854, 3.068, 16.009], [3.692, 2.294, 18.661], [2.544, 8.987, 20.191], [4.401, 4.384, 19.368], [-0.11, 2.538, 22.107], [5.039, 6.05, 24.34], [10.216, 5.884, 20.365], [5.481, 2.47, 22.307], [3.798, 10.147, 16.96], [3.352, 9.642, 24.298], [4.949, 7.073, 20.885], [10.084, 6.179, 22.518], [7.378, 7.828, 23.124], [3.348, 0.223, 21.258], [2.054, 4.63, 15.27], [8.896, 7.703, 21.683], [6.424, 5.052, 25.314], [0.363, 4.716, 17.366], [0.144, 7.751, 23.594], [5.272, 10.093, 24.28], [2.004, 6.308, 17.306], [6.337, 8.571, 21.462], [7.186, 2.917, 23.38], [5.912, 6.364, 22.55], [3.769, 2.856, 21.19], [3.312, 7.988, 21.866], [1.764, 2.713, 23.215], [8.556, 7.129, 17.846], [2.516, 0.785, 23.042], [5.837, 8.121, 24.45], [6.375, 10.413, 16.056], [6.917, 10.222, 20.524], [3.627, 5.519, 20.917], [6.157, 0.506, 22.662], [4.398, 4.337, 23.316], [0.177, 1.691, 17.29], [3.285, 6.782, 24.842], [2.732, 4.329, 22.335], [8.246, 1.331, 14.807], [1.741, 0.18, 17.04], [8.32, 9.508, 23.741], [9.664, 1.042, 23.185], [9.179, 2.971, 20.44], [8.676, 2.637, 25.419], [5.313, 6.299, 19.052], [1.612, 5.876, 22.807], [4.232, 1.528, 23.866], [-0.141, 4.263, 19.344], [2.577, 1.921, 16.258], [7.954, 1.166, 24.3], [1.992, 10.561, 19.002], [9.986, 9.554, 22.48], [8.078, 4.293, 24.515], [8.845, 10.145, 20.735], [0.961, 0.994, 21.373], [7.287, 1.688, 18.003], [2.235, 7.909, 23.598], [1.23, 9.84, 23.346], [7.267, 3.184, 19.402], [8.911, 5.618, 16.692], [4.43, 8.675, 19.507], [6.884, 9.993, 13.789], [6.232, 5.823, 14.618], [8.53, 0.323, 16.994], [0.23, 7.044, 16.294], [5.803, 7.934, 15.065], [1.432, 7.145, 10.962], [5.063, 9.37, 12.699], [7.275, 3.61, 13.663], [3.299, 8.34, 14.33], [4.892, 1.854, 16.868], [9.722, 8.148, 19.373], [5.744, 3.629, 18.048], [4.674, 3.999, 15.168], [8.026, 10.282, 11.83], [3.483, 2.593, 10.65], [6.345, 1.626, 20.5], [5.366, 8.303, 17.448], [7.164, 9.467, 18.648], [3.562, 5.645, 13.339], [0.743, 7.539, 13.841], [8.536, 6.06, 14.578]]}, "run_times": ["melt and quench of 2 cells with the learned potential PET-MAD, 64 runs (166 atoms): 2,112 to 5,669 s each on 4 vCPUs (AMD EPYC, Intel Xeon).", "r²SCAN relaxation, 128 runs (166 atoms): 172 to 1,540 s each on 16 vCPUs (AMD EPYC, Intel Xeon).", "HSE06 single point, 4 runs (166 atoms): 456 to 964 s each on 16 vCPUs (AMD EPYC, Intel Xeon)."]}